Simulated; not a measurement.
{"formula": "IrSbTe", "space_group": "P2_13", "property": "band gap", "method": {"name": "HSE06, without phonons or spin–orbit coupling, but for the values that name the coupling", "program": "dft", "known_error": "In our tests on nine compounds of Pd, Pt or Ir without moments, none an oxide, fluoride or chloride, HSE06 missed the measured gap by 0.3 eV on average, either way."}, "notes": ["In our tests on eight semiconductors of Ru or Ir, HSE06's gaps were 0.3 eV wider than measured on average, and r²SCAN's were the nearer in six.", "HSE06's band edges were sought on its k-mesh, at points where the ground state's bands lie at or near their edges, and where its own levels pointed to a narrower gap. So a place that symmetry doesn't fix is usually taken from those bands, and is only rough.", "The change that spin–orbit coupling makes to the gap is from HSE06 made self-consistent with it.", "Coordinates of k are in the reciprocal axes of the conventional cell."], "values": {"band_gap_eV": 1.26, "gap_type": "indirect", "valence_top_at": "near k = (0.33, 0.33, 0)", "conduction_bottom_at": "Γ", "least_direct_gap_eV": 1.61, "least_direct_gap_at": "near k = (0.2, 0, 0)", "band_gap_with_spin_orbit_eV": 1.22, "least_direct_gap_with_spin_orbit_eV": 1.55}, "structure": {"cell": {"a": 6.448}, "sites": [["Ir", "4a", 0.0021, 0.0021, 0.0021], ["Sb", "4a", 0.6268, 0.6268, 0.6268], ["Te", "4a", 0.375, 0.375, 0.375]], "relaxed_in": "r²SCAN", "starting_structure": "a calculated one from the Materials Project"}, "ground_state": {"method": "r²SCAN", "program": "dft", "energy_above_hull_meV_per_atom": 0, "band_gap_eV": 0.92, "band_gap_with_spin_orbit_eV": 0.89, "magnetic_order": "none"}, "run_times": {"this_property": ["HSE06 single point with band energies, 2 runs (12 atoms): 43 s (3×3×3 k-mesh, bands at 2 k-points) and 91 s (54 k-points, bands at 3 k-points) on 16 vCPUs (Intel Xeon).", "HSE06+SOC single point with band energies (12 atoms, 3×3×3 k-mesh, bands at 2 k-points): 5.2 min on 32 vCPUs (Intel Xeon).", "Together these used 3.4 vCPU-hours."]}}